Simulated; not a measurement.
{"formula": "Fe(BF4)3", "space_group": "P6_3/m", "property": "Bader charges", "method": {"name": "r²SCAN+U+rVV10 (U = 2.5 eV on Fe), with Bader's analysis of the density", "program": "our DFT code", "known_error": "In our tests on over 100 crystals, our DFT code's and VASP's mean charges of an element differed by 0.01 e in the median, and by about 0.3 e at most, in perchlorates, where our DFT code's match a calculation with all the electrons."}, "notes": ["Sites are numbered by element in the order of the structure's list, and are given only where an element's atoms differ by 0.05 e or more.", "A Bader charge is not an oxidation state: in a salt it's usually smaller, and in an alloy it also counts how the atoms share the space.", "Our own script averages the atoms' charges, and gives any maximum of the density on a bond between two like atoms of a non-metal or metalloid to those atoms.", "The remaining notes are on the crystal's structure and ground state.", "In our tests on five chlorides and bromides, the gap in r²SCAN with a U was up to 1.5 eV too narrow. We have tested no fluoride, whose gap may be several eV too narrow.", "r²SCAN+U+rVV10 can choose the wrong magnetic order, or give one to a crystal that really has none."], "caution": "The crystal's structure or ground state is in some doubt; see the notes after the results.", "values": {"mean_charges_e": {"Fe": 2.23, "B": 2.52, "F": -0.82}, "charges_of_unlike_sites_e": {"F1": -0.83, "F2": -0.85, "F3": -0.8}, "mean_basin_volumes_Å3": {"Fe": 7.3, "B": 1.0, "F": 13.3}}, "structure": {"cell": {"a": 9.124, "c": 4.926}, "sites": [["Fe", "2c", "1/3", "2/3", 0.25], ["B", "6h", 0.4032, 0.1061, 0.25], ["F", "6h", 0.2373, 0.0422, 0.25], ["F", "6h", 0.4631, -0.0039, 0.25], ["F", "12i", 0.2209, 0.7431, 0.5147]], "relaxed_in": "r²SCAN+U+rVV10 (U = 2.5 eV on Fe)", "starting_structure": "a calculated one from the Alexandria database"}, "ground_state": {"method": "r²SCAN+U+rVV10", "program": "our DFT code", "energy_above_hull_meV_per_atom": 51, "magnetic_order": "antiferromagnetic"}, "notes_on_the_results": {"notes": ["The basins leave out 4% of the cell, where the density is under 0.001 electrons per bohr³.", "The remaining notes are on the crystal's structure and ground state.", "The crystal's relaxation moved far from the starting structure."]}, "run_times": {"this_property": ["Our DFT code, r²SCAN+U+rVV10 single point with Bader charges (64 atoms, 4×4×4 k-mesh, spin-polarised): 1.7 min on 16 vCPUs (AMD EPYC)."]}}